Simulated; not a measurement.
{"formula": "HgCdTe2", "space_group": "Pmn2_1", "property": "point defect", "of": {"defect": "Hg on Cd's site"}, "method": {"name": "HSE06 supercell at one k-point, with the atoms held where r²SCAN+rVV10 left them after a search in PBEsol, and corrected for its size", "program": "VASP 6.6.1, with our DFT code for the band gap and the permittivities, and pydefect 0.10.1 for the correction"}, "notes": ["An electron that might trap itself beside it wasn't sought. Only the nearest neighbours are listed, so longer bonds may be left out.", "The remaining notes are on the crystal's structure and ground state.", "The ground state's two gaps alone don't show whether spin–orbit coupling has inverted the bands.", "With spin–orbit coupling a gap in r²SCAN+rVV10 is usually too narrow, unless the bands are inverted, so it needn't be nearer the real one than the gap without."], "caution": "Some of these results are doubtful; see the notes after them.", "structure": {"cell": {"a": 4.604, "b": 7.965, "c": 7.568}, "sites": [["Hg", "2a", 0, 0.0829, 0], ["Cd", "2a", 0, 0.4177, 0.4997], ["Te", "2a", 0, 0.0841, 0.3739], ["Te", "2a", 0, 0.4173, 0.8729]], "relaxed_in": "r²SCAN+rVV10", "starting_structure": "a calculated one from the Alexandria database"}, "values": {"host_band_gap_eV": 0.72, "stable_charges": [0], "transition_levels": []}, "ground_state": {"method": "r²SCAN+rVV10", "program": "our DFT code", "energy_above_hull_meV_per_atom": 9, "magnetic_order": "none"}, "notes_on_the_results": {"notes": ["Charges from +2 to −2 were calculated, in a supercell of 48 atoms whose images lie 11.0 Å apart. There, at one mean-value k-point, away from Γ, VASP relaxed 17 defect structures with PBEsol, and then, with r²SCAN+rVV10, the best at each charge that the defect held. A relaxation stops, often at its first step in the second functional, once it is predicted to gain under 4 meV more in the first or 8 meV in the second, and that gain is counted. One that runs out of steps may have up to 50 meV left. The size correction (after Kumagai and Oba) uses a static permittivity of 13.5 to 14.5 by axis, from our DFT code's perturbation theory with r²SCAN. That functional gives this crystal a direct gap of only 0.34 eV, so the permittivity is a rough one, from a coarse k-mesh that avoids the points of high symmetry.", "VASP then ran HSE06 on one of the defect's structures and on the perfect cell, with the atoms held. Those are the states that were stable in r²SCAN or might become so, and the hybrid hasn't tested any other charge. The valence-band top is the perfect cell's highest level, moved by r²SCAN's step from its k-point to the true top, and the gap of 0.7 eV is HSE06's by our DFT code. These values leave out spin–orbit coupling, which narrows the ground state's gap by 0.23 eV.", "The defect is neutral at every Fermi level, with no level found in the gap. No positive state was found to be stable in the gap. No negative state was found to be stable in the gap.", "Counting from the valence-band top, the study from r²SCAN+rVV10's energies, in the same gap, has no level in the gap.", "At a charge of 0, it has 4 Te at 2.83 Å, where Cd had 4 Te at 2.82 Å.", "Another form of this crystal is 5 meV per atom lower, so this one may be unstable to a distortion that this supercell can't hold.", "The remaining notes are on the crystal's structure and ground state.", "In r²SCAN+rVV10, a gap as narrow as this crystal's is often half the real one, or less."], "on_the_method": {"known_error": "This sort of defect wasn't checked systematically, but donors' levels deeper than 0.1 eV were 0.3 eV from measured ones on average, and anion vacancies' 0.5 eV."}}, "run_times": {"this_property": ["Our DFT code, r²SCAN single point, 2 runs (8 atoms): 10 s (45 k-points) and 20 s (144 k-points) on 4 vCPUs.", "Our DFT code, r²SCAN single point with band energies (8 atoms, 90 k-points, bands at 111 k-points): 14 s on 16 vCPUs (AMD EPYC).", "Our DFT code, r²SCAN single point with band energies, 2 runs (8 atoms, 90 k-points, bands at 4 k-points): 15 to 18 s each on 4 vCPUs (AMD EPYC).", "Our DFT code, HSE06 single point (8 atoms, 54 k-points): 1.8 min on 16 vCPUs (AMD EPYC).", "Our DFT code, r²SCAN single point with band energies (8 atoms, 72 k-points, bands at 4 k-points): 15 s on 4 vCPUs (AMD EPYC).", "Our DFT code, r²SCAN DFPT permittivity and Born charges with their ground state (8 atoms, 45 k-points): 3.0 min on 16 vCPUs (AMD EPYC).", "Our DFT code, r²SCAN DFPT Γ-point phonons with their ground state (8 atoms, 45 k-points): 15 min on 16 vCPUs (AMD EPYC).", "pydefect, finite-size charge corrections, 14 runs: 2 to 4 s each on 4 vCPUs (Intel Xeon), summing to 34 s.", "Its runs, timed or not, include those on the perfect crystal, and the semilocal search for the defect's structures."]}}